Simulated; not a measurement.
{"material": "amorphous Hf₀.₆Ga₀.₄O₁.₈ on GaN", "family": "amorphous insulators on GaN and silicon carbide", "design": {"channel": "GaN", "host": "Hf", "guest": "Ga", "share": 0.4, "nitrogen": 0}, "what": "one periodic stack of amorphous Hf₀.₆Ga₀.₄O₁.₈ and GaN(0001), with two interfaces", "formula": "Ga136Hf24H18N120O81", "method": "Quenched from the melt with the learned potential PET-MAD, and partly relaxed in r²SCAN with the channel's inner planes held. The barriers use this stack's line-up, HSE06 edges for the channel, and dielectric-dependent PBE0 edges for the vibrating glass. The channel is two mirrored halves, whose backs are capped with hydrogen and face each other across a gap.", "check_against_measurements": {"summary": "Barriers for holes were compared with 18 photoemission values from three groups, mostly of simple oxides on GaN. A change of insulator within one group's values was 0.63 eV off, against 1.03 eV for predicting no change, but among the metal oxides alone it was hardly better than predicting no change. Barriers for electrons failed the same check (1.6 eV off, no better than no change), and oxynitrides, the interface's own dipole and the other properties are unchecked.", "properties": {"barrier for holes": {"bar": "missed, with an error in a change of 0.63 eV, where 0.5 was allowed and predicting no change gives 1.03", "least_change_taken_as_resolved": "0.65 eV"}}, "failed": {"barrier for electrons": "an error in a change of 1.63 eV, against a bar of 0.50 and 1.60 for predicting no change"}}, "caveats": ["The hybrid's gaps of these glasses can miss those of real films by about 2 eV either way. Silica's is 9.9 eV against a measured 8.9 (Afanas'ev and Stesmans, 2000), and MgO's barriers on GaN are 2.3 eV for holes and 0.1 for electrons, against a measured 1.2 and 2.8 (Supardan and colleagues, 2019)."], "caution": "Some of these results are doubtful; see the notes after them.", "against_photoemission": "This very pair wasn't compared. In the check's HfO₂ on GaN, the barrier for holes is 0.31 eV above the median of 2 series of measurements (whose values span 1.3 eV). This design may miss by another amount.", "quench_ps": 13.8, "barriers_ev": {"electrons": 1.234, "holes": 1.386}, "r2scan_gap_at_one_k_point_ev": 2.233, "largest_force_left_ev_angstrom": 0.15, "structure_from_learned_potential": {"lattice_angstrom": [[9.567, 5.524, 0.0], [-9.567, 5.524, 0.0], [0.0, 0.0, 46.421]], "sites_fractional": [["Ga", 0.9966, 0.5014, 0.603], ["Ga", 0.1599, 0.8285, 0.6025], ["Ga", 0.9992, 0.0, 0.6043], ["Ga", 0.1659, 0.3367, 0.6032], ["Ga", 0.3345, 0.6718, 0.6039], ["Ga", 0.3298, 0.168, 0.6052], ["Ga", 0.4973, 0.5003, 0.6047], ["Ga", 0.6637, 0.8327, 0.6028], ["Ga", 0.504, 0.0038, 0.6047], ["Ga", 0.6677, 0.3329, 0.6066], ["Ga", 0.8255, 0.6641, 0.6032], ["Ga", 0.8345, 0.1701, 0.6027], ["N", 0.1663, 0.6661, 0.5899], ["N", 0.3318, 0.0002, 0.5921], ["N", 0.1643, 0.1677, 0.5904], ["N", 0.3341, 0.5043, 0.5905], ["N", 0.4993, 0.8371, 0.5897], ["N", 0.4992, 0.3329, 0.5922], ["N", 0.6605, 0.6643, 0.5897], ["N", 0.8339, 0.0012, 0.5903], ["N", 0.6667, 0.1684, 0.5902], ["N", 0.8291, 0.4981, 0.59], ["N", 0.9945, 0.8323, 0.5899], ["N", 1.0, 0.3364, 0.5898], ["Ga", 0.1669, 0.6663, 0.5481], ["Ga", 0.3337, 0.0004, 0.5491], ["Ga", 0.1663, 0.1666, 0.5485], ["Ga", 0.3341, 0.501, 0.5485], ["Ga", 0.4999, 0.8341, 0.5482], ["Ga", 0.5005, 0.3335, 0.5494], ["Ga", 0.6657, 0.6661, 0.5481], ["Ga", 0.8337, 0.0001, 0.5484], ["Ga", 0.6665, 0.1671, 0.5485], ["Ga", 0.8322, 0.4991, 0.5484], ["Ga", 0.9988, 0.8332, 0.5482], ["Ga", 0.0001, 0.3338, 0.5481], ["N", 0.0, 0.5, 0.5347], ["N", 0.1667, 0.8333, 0.5347], ["N", 0.0, 0.0, 0.5347], ["N", 0.1667, 0.3333, 0.5347], ["N", 0.3333, 0.6667, 0.5347], ["N", 0.3333, 0.1667, 0.5347], ["N", 0.5, 0.5, 0.5347], ["N", 0.6667, 0.8333, 0.5347], ["N", 0.5, 0.0, 0.5347], ["N", 0.6667, 0.3333, 0.5347], ["N", 0.8333, 0.6667, 0.5347], ["N", 0.8333, 0.1667, 0.5347], ["Ga", 0.0, 0.5, 0.4925], ["Ga", 0.1667, 0.8333, 0.4925], ["Ga", 0.0, 0.0, 0.4925], ["Ga", 0.1667, 0.3333, 0.4925], ["Ga", 0.3333, 0.6667, 0.4925], ["Ga", 0.3333, 0.1667, 0.4925], ["Ga", 0.5, 0.5, 0.4925], ["Ga", 0.6667, 0.8333, 0.4925], ["Ga", 0.5, 0.0, 0.4925], ["Ga", 0.6667, 0.3333, 0.4925], ["Ga", 0.8333, 0.6667, 0.4925], ["Ga", 0.8333, 0.1667, 0.4925], ["N", 0.1667, 0.6667, 0.4787], ["N", 0.3333, 1.0, 0.4787], ["N", 0.1667, 0.1667, 0.4787], ["N", 0.3333, 0.5, 0.4787], ["N", 0.5, 0.8333, 0.4787], ["N", 0.5, 0.3333, 0.4787], ["N", 0.6667, 0.6667, 0.4787], ["N", 0.8333, 1.0, 0.4787], ["N", 0.6667, 0.1667, 0.4787], ["N", 0.8333, 0.5, 0.4787], ["N", 0.0, 0.8333, 0.4787], ["N", 1.0, 0.3333, 0.4787], ["Ga", 0.1667, 0.6667, 0.4366], ["Ga", 0.3333, 1.0, 0.4366], ["Ga", 0.1667, 0.1667, 0.4366], ["Ga", 0.3333, 0.5, 0.4366], ["Ga", 0.5, 0.8333, 0.4366], ["Ga", 0.5, 0.3333, 0.4366], ["Ga", 0.6667, 0.6667, 0.4366], ["Ga", 0.8333, 1.0, 0.4366], ["Ga", 0.6667, 0.1667, 0.4366], ["Ga", 0.8333, 0.5, 0.4366], ["Ga", 0.0, 0.8333, 0.4366], ["Ga", 1.0, 0.3333, 0.4366], ["N", 0.0, 0.5, 0.4228], ["N", 0.1667, 0.8333, 0.4228], ["N", 0.0, 0.0, 0.4228], ["N", 0.1667, 0.3333, 0.4228], ["N", 0.3333, 0.6667, 0.4228], ["N", 0.3333, 0.1667, 0.4228], ["N", 0.5, 0.5, 0.4228], ["N", 0.6667, 0.8333, 0.4228], ["N", 0.5, 0.0, 0.4228], ["N", 0.6667, 0.3333, 0.4228], ["N", 0.8333, 0.6667, 0.4228], ["N", 0.8333, 0.1667, 0.4228], ["Ga", 0.0, 0.5, 0.3806], ["Ga", 0.1667, 0.8333, 0.3806], ["Ga", 0.0, 0.0, 0.3806], ["Ga", 0.1667, 0.3333, 0.3806], ["Ga", 0.3333, 0.6667, 0.3806], ["Ga", 0.3333, 0.1667, 0.3806], ["Ga", 0.5, 0.5, 0.3806], ["Ga", 0.6667, 0.8333, 0.3806], ["Ga", 0.5, 0.0, 0.3806], ["Ga", 0.6667, 0.3333, 0.3806], ["Ga", 0.8333, 0.6667, 0.3806], ["Ga", 0.8333, 0.1667, 0.3806], ["N", 0.1667, 0.6667, 0.3668], ["N", 0.3333, 1.0, 0.3668], ["N", 0.1667, 0.1667, 0.3668], ["N", 0.3333, 0.5, 0.3668], ["N", 0.5, 0.8333, 0.3668], ["N", 0.5, 0.3333, 0.3668], ["N", 0.6667, 0.6667, 0.3668], ["N", 0.8333, 1.0, 0.3668], ["N", 0.6667, 0.1667, 0.3668], ["N", 0.8333, 0.5, 0.3668], ["N", 0.0, 0.8333, 0.3668], ["N", 1.0, 0.3333, 0.3668], ["H", 0.3333, 1.0, 0.3449], ["H", 0.1667, 0.1667, 0.3449], ["H", 0.3333, 0.5, 0.3449], ["H", 0.5, 0.8333, 0.3449], ["H", 0.6667, 0.6667, 0.3449], ["H", 0.6667, 0.1667, 0.3449], ["H", 0.8333, 0.5, 0.3449], ["H", 0.0, 0.8333, 0.3449], ["H", 1.0, 0.3333, 0.3449], ["Ga", 0.9963, 0.4925, 0.0003], ["Ga", 0.1662, 0.8325, 0.0002], ["Ga", 0.9965, 0.9932, 0.9978], ["Ga", 0.163, 0.3322, 0.9981], ["Ga", 0.332, 0.6663, 0.9997], ["Ga", 0.3307, 0.1608, 0.9976], ["Ga", 0.4925, 0.4954, 0.9991], ["Ga", 0.6641, 0.8255, 0.0017], ["Ga", 0.4966, 0.9985, 0.0035], ["Ga", 0.6636, 0.3337, 0.9998], ["Ga", 0.8342, 0.6624, 0.0002], ["Ga", 0.8292, 0.1598, 0.0018], ["N", 0.1626, 0.663, 0.013], ["N", 0.3299, 0.9989, 0.0147], ["N", 0.1649, 0.1644, 0.0111], ["N", 0.3284, 0.4972, 0.0138], ["N", 0.498, 0.8309, 0.0149], ["N", 0.4943, 0.3287, 0.013], ["N", 0.6638, 0.6577, 0.0132], ["N", 0.8324, 0.9944, 0.0142], ["N", 0.6655, 0.1681, 0.0141], ["N", 0.8314, 0.4954, 0.0143], ["N", 0.9988, 0.8301, 0.0142], ["N", 0.997, 0.3269, 0.0141], ["Ga", 0.1662, 0.6663, 0.0554], ["Ga", 0.3322, 0.0004, 0.0563], ["Ga", 0.1666, 0.1665, 0.0544], ["Ga", 0.3326, 0.4994, 0.0555], ["Ga", 0.4995, 0.8323, 0.0565], ["Ga", 0.4989, 0.3325, 0.0552], ["Ga", 0.6663, 0.6647, 0.0557], ["Ga", 0.8341, 0.9993, 0.056], ["Ga", 0.6672, 0.1679, 0.0563], ["Ga", 0.8332, 0.4995, 0.056], ["Ga", 0.9999, 0.8332, 0.0558], ["Ga", 0.0005, 0.3329, 0.0559], ["N", 0.0, 0.5, 0.0697], ["N", 0.1667, 0.8333, 0.0697], ["N", 0.0, 0.0, 0.0697], ["N", 0.1667, 0.3333, 0.0697], ["N", 0.3333, 0.6667, 0.0697], ["N", 0.3333, 0.1667, 0.0697], ["N", 0.5, 0.5, 0.0697], ["N", 0.6667, 0.8333, 0.0697], ["N", 0.5, 0.0, 0.0697], ["N", 0.6667, 0.3333, 0.0697], ["N", 0.8333, 0.6667, 0.0697], ["N", 0.8333, 0.1667, 0.0697], ["Ga", 0.0, 0.5, 0.1119], ["Ga", 0.1667, 0.8333, 0.1119], ["Ga", 0.0, 0.0, 0.1119], ["Ga", 0.1667, 0.3333, 0.1119], ["Ga", 0.3333, 0.6667, 0.1119], ["Ga", 0.3333, 0.1667, 0.1119], ["Ga", 0.5, 0.5, 0.1119], ["Ga", 0.6667, 0.8333, 0.1119], ["Ga", 0.5, 0.0, 0.1119], ["Ga", 0.6667, 0.3333, 0.1119], ["Ga", 0.8333, 0.6667, 0.1119], ["Ga", 0.8333, 0.1667, 0.1119], ["N", 0.1667, 0.6667, 0.1257], ["N", 0.3333, 1.0, 0.1257], ["N", 0.1667, 0.1667, 0.1257], ["N", 0.3333, 0.5, 0.1257], ["N", 0.5, 0.8333, 0.1257], ["N", 0.5, 0.3333, 0.1257], ["N", 0.6667, 0.6667, 0.1257], ["N", 0.8333, 1.0, 0.1257], ["N", 0.6667, 0.1667, 0.1257], ["N", 0.8333, 0.5, 0.1257], ["N", 0.0, 0.8333, 0.1257], ["N", 1.0, 0.3333, 0.1257], ["Ga", 0.1667, 0.6667, 0.1678], ["Ga", 0.3333, 1.0, 0.1678], ["Ga", 0.1667, 0.1667, 0.1678], ["Ga", 0.3333, 0.5, 0.1678], ["Ga", 0.5, 0.8333, 0.1678], ["Ga", 0.5, 0.3333, 0.1678], ["Ga", 0.6667, 0.6667, 0.1678], ["Ga", 0.8333, 1.0, 0.1678], ["Ga", 0.6667, 0.1667, 0.1678], ["Ga", 0.8333, 0.5, 0.1678], ["Ga", 0.0, 0.8333, 0.1678], ["Ga", 1.0, 0.3333, 0.1678], ["N", 0.0, 0.5, 0.1816], ["N", 0.1667, 0.8333, 0.1816], ["N", 0.0, 0.0, 0.1816], ["N", 0.1667, 0.3333, 0.1816], ["N", 0.3333, 0.6667, 0.1816], ["N", 0.3333, 0.1667, 0.1816], ["N", 0.5, 0.5, 0.1816], ["N", 0.6667, 0.8333, 0.1816], ["N", 0.5, 0.0, 0.1816], ["N", 0.6667, 0.3333, 0.1816], ["N", 0.8333, 0.6667, 0.1816], ["N", 0.8333, 0.1667, 0.1816], ["Ga", 0.0, 0.5, 0.2238], ["Ga", 0.1667, 0.8333, 0.2238], ["Ga", 0.0, 0.0, 0.2238], ["Ga", 0.1667, 0.3333, 0.2238], ["Ga", 0.3333, 0.6667, 0.2238], ["Ga", 0.3333, 0.1667, 0.2238], ["Ga", 0.5, 0.5, 0.2238], ["Ga", 0.6667, 0.8333, 0.2238], ["Ga", 0.5, 0.0, 0.2238], ["Ga", 0.6667, 0.3333, 0.2238], ["Ga", 0.8333, 0.6667, 0.2238], ["Ga", 0.8333, 0.1667, 0.2238], ["N", 0.1667, 0.6667, 0.2376], ["N", 0.3333, 1.0, 0.2376], ["N", 0.1667, 0.1667, 0.2376], ["N", 0.3333, 0.5, 0.2376], ["N", 0.5, 0.8333, 0.2376], ["N", 0.5, 0.3333, 0.2376], ["N", 0.6667, 0.6667, 0.2376], ["N", 0.8333, 1.0, 0.2376], ["N", 0.6667, 0.1667, 0.2376], ["N", 0.8333, 0.5, 0.2376], ["N", 0.0, 0.8333, 0.2376], ["N", 1.0, 0.3333, 0.2376], ["H", 0.3333, 1.0, 0.2596], ["H", 0.1667, 0.1667, 0.2596], ["H", 0.3333, 0.5, 0.2596], ["H", 0.5, 0.8333, 0.2596], ["H", 0.6667, 0.6667, 0.2596], ["H", 0.6667, 0.1667, 0.2596], ["H", 0.8333, 0.5, 0.2596], ["H", 0.0, 0.8333, 0.2596], ["H", 1.0, 0.3333, 0.2596], ["Ga", 0.9581, 0.2912, 0.9416], ["Hf", 0.789, 0.8832, 0.7811], ["O", 0.26, 0.1167, 0.8096], ["O", 0.8574, 0.22, 0.8603], ["Ga", 0.7971, 0.5778, 0.8812], ["Hf", 0.1607, 0.9722, 0.6683], ["O", 0.5614, 0.4863, 0.7863], ["O", 0.0893, 0.2651, 0.6911], ["O", 0.4993, 0.0027, 0.9636], ["Hf", 0.6948, 0.8462, 0.7133], ["O", 0.594, 0.0371, 0.8575], ["Hf", 0.311, 0.5148, 0.9352], ["O", 0.9906, 0.2036, 0.91], ["O", 0.0759, 0.1598, 0.8611], ["O", 0.0701, 0.4995, 0.8482], ["O", 0.2586, 0.4344, 0.8597], ["O", 0.1321, 0.4787, 0.7439], ["O", 0.3335, 0.6614, 0.9605], ["Hf", 0.6004, 0.6122, 0.8205], ["O", 0.9355, 0.6186, 0.7432], ["Ga", 0.8266, 0.9945, 0.6556], ["O", 0.6284, 0.476, 0.9051], ["O", 0.9729, 0.663, 0.8586], ["O", 0.1862, 0.8526, 0.9071], ["O", 0.6921, 0.3925, 0.7402], ["O", 0.7381, 0.014, 0.688], ["O", 0.3037, 0.9212, 0.6885], ["O", 0.179, 0.3622, 0.6424], ["O", 0.9913, 0.9941, 0.6455], ["Hf", 0.3589, 0.9857, 0.9328], ["O", 0.2923, 0.1616, 0.6447], ["O", 0.6878, 0.6269, 0.8602], ["O", 0.1262, 0.8085, 0.6417], ["O", 0.4556, 0.4032, 0.8415], ["Ga", 0.4785, 0.6527, 0.6662], ["O", 0.9275, 0.6074, 0.9115], ["O", 0.4484, 0.4661, 0.9597], ["O", 0.3984, 0.1431, 0.7461], ["O", 0.1812, 0.2359, 0.7499], ["Hf", 0.6426, 0.9646, 0.9438], ["O", 0.5574, 0.1349, 0.704], ["O", 0.8138, 0.3116, 0.916], ["Ga", 0.6533, 0.5269, 0.6715], ["O", 0.6693, 0.8346, 0.642], ["O", 0.6522, 0.8187, 0.9626], ["Hf", 0.1244, 0.6716, 0.8856], ["O", 0.1431, 0.5065, 0.9057], ["O", 0.354, 0.3692, 0.9091], ["O", 0.4909, 0.3678, 0.6921], ["O", 0.1174, 0.5979, 0.6931], ["Hf", 0.0672, 0.4198, 0.6726], ["Ga", 0.4649, 0.7568, 0.7706], ["Ga", 0.9104, 0.5032, 0.8353], ["O", 0.3095, 0.7441, 0.8637], ["O", 0.4999, 0.1722, 0.9084], ["Ga", 0.4101, 0.8654, 0.667], ["O", 0.1436, 0.351, 0.9581], ["O", 0.9613, 0.4467, 0.9613], ["O", 0.8109, 0.5359, 0.6882], ["O", 0.8042, 0.6356, 0.642], ["Hf", 0.2513, 0.2581, 0.8352], ["O", 0.5878, 0.7667, 0.7985], ["O", 0.9156, 0.9645, 0.7154], ["Hf", 0.0069, 0.8187, 0.9368], ["O", 0.1802, 0.3215, 0.805], ["O", 0.6453, 0.8892, 0.7509], ["Hf", 0.5338, 0.84, 0.8778], ["O", 0.7521, 0.9135, 0.8561], ["O", 0.3615, 0.7037, 0.6437], ["O", 0.6307, 0.6706, 0.6888], ["O", 0.1786, 0.916, 0.7439], ["O", 0.1871, 0.8593, 0.9604], ["O", 0.8445, 0.1667, 0.6427], ["Hf", 0.2096, 0.0847, 0.7694], ["Ga", 0.756, 0.0627, 0.8364], ["O", 0.9925, 0.9593, 0.9593], ["Hf", 0.6835, 0.2248, 0.8835], ["Ga", 0.8586, 0.4635, 0.7186], ["Hf", 0.2943, 0.3159, 0.6732], ["O", 0.3637, 0.8172, 0.745], ["O", 0.7934, 0.7185, 0.8013], ["Ga", 0.36, 0.9721, 0.7279], ["O", 0.8139, 0.1373, 0.9615], ["O", 0.4058, 0.5955, 0.7472], ["Ga", 0.9608, 0.6484, 0.6625], ["O", 0.7551, 0.4011, 0.8615], ["O", 0.7679, 0.7347, 0.7446], ["Hf", 0.4856, 0.513, 0.8798], ["O", 0.6701, 0.3083, 0.6457], ["O", 0.8676, 0.6533, 0.9611], ["O", 0.4845, 0.6668, 0.849], ["O", 0.469, 0.9052, 0.9133], ["Hf", 0.9741, 0.8118, 0.7326], ["O", 0.9985, 0.9554, 0.7685], ["O", 0.3079, 0.5086, 0.6879], ["Hf", 0.7536, 0.55, 0.7724], ["Hf", 0.2793, 0.6351, 0.7191], ["Hf", 0.6947, 0.1802, 0.6719], ["Ga", 0.8337, 0.4775, 0.9417], ["Hf", 0.2439, 0.4404, 0.77], ["O", 0.4727, 0.7846, 0.6948], ["Hf", 0.4877, 0.3326, 0.9341], ["O", 0.2093, 0.127, 0.6974], ["O", 0.5275, 0.0155, 0.6451], ["O", 0.3033, 0.6101, 0.7983], ["Hf", 0.0605, 0.3385, 0.8758], ["O", 0.9965, 0.5093, 0.6429], ["O", 0.3555, 0.1526, 0.9568], ["Ga", 0.0664, 0.1414, 0.7184], ["O", 0.4645, 0.6546, 0.9045], ["O", 0.6593, 0.3688, 0.9597], ["O", 0.0091, 0.8063, 0.69], ["O", 0.8748, 0.3325, 0.6949], ["Ga", 0.2875, 0.598, 0.8385], ["O", 0.7186, 0.9725, 0.905], ["O", 0.487, 0.4986, 0.6458], ["O", 0.8402, 0.4852, 0.8003], ["Ga", 0.5297, 0.2731, 0.721], ["O", 0.9339, 0.8679, 0.9015], ["O", 0.8123, 0.0511, 0.801], ["Hf", 0.9037, 0.0119, 0.8867]]}, "structure_after_r2scan": {"lattice_angstrom": [[9.567, 5.524, 0.0], [-9.567, 5.524, 0.0], [0.0, 0.0, 46.421]], "sites_fractional": [["Ga", 0.0007, 0.5045, 0.6043], ["Ga", 0.1644, 0.8315, 0.6027], ["Ga", 0.0032, 0.0019, 0.6044], ["Ga", 0.1695, 0.3395, 0.6044], ["Ga", 0.3379, 0.6737, 0.6048], ["Ga", 0.3336, 0.1706, 0.6051], ["Ga", 0.502, 0.5025, 0.6049], ["Ga", 0.6661, 0.8339, 0.6025], ["Ga", 0.5073, 0.0054, 0.6051], ["Ga", 0.6714, 0.3346, 0.6069], ["Ga", 0.8296, 0.6666, 0.6032], ["Ga", 0.8377, 0.172, 0.6027], ["N", 0.1698, 0.6681, 0.5904], ["N", 0.3358, 0.0026, 0.5921], ["N", 0.1673, 0.1706, 0.5907], ["N", 0.3376, 0.5061, 0.5909], ["N", 0.5019, 0.8388, 0.5898], ["N", 0.5033, 0.3352, 0.5922], ["N", 0.6646, 0.6666, 0.5897], ["N", 0.8368, 0.0026, 0.5905], ["N", 0.6698, 0.1701, 0.5904], ["N", 0.8333, 0.5002, 0.5904], ["N", 0.9985, 0.8344, 0.59], ["N", 0.0036, 0.3394, 0.5905], ["Ga", 0.1672, 0.6663, 0.5484], ["Ga", 0.3343, 0.0008, 0.5491], ["Ga", 0.1666, 0.1672, 0.5487], ["Ga", 0.3343, 0.5012, 0.5488], ["Ga", 0.4999, 0.8342, 0.5483], ["Ga", 0.5011, 0.3338, 0.5494], ["Ga", 0.6661, 0.6662, 0.5481], ["Ga", 0.8341, 0.0003, 0.5484], ["Ga", 0.6667, 0.1673, 0.5486], ["Ga", 0.8329, 0.4992, 0.5487], ["Ga", 0.9993, 0.8335, 0.5482], ["Ga", 0.0009, 0.3346, 0.5485], ["N", 0.0, 0.5, 0.5347], ["N", 0.1667, 0.8333, 0.5347], ["N", 0.0, 0.0, 0.5347], ["N", 0.1667, 0.3333, 0.5347], ["N", 0.3333, 0.6667, 0.5347], ["N", 0.3333, 0.1667, 0.5347], ["N", 0.5, 0.5, 0.5347], ["N", 0.6667, 0.8333, 0.5347], ["N", 0.5, 0.0, 0.5347], ["N", 0.6667, 0.3333, 0.5347], ["N", 0.8333, 0.6667, 0.5347], ["N", 0.8333, 0.1667, 0.5347], ["Ga", 0.0, 0.5, 0.4925], ["Ga", 0.1667, 0.8333, 0.4925], ["Ga", 0.0, 0.0, 0.4925], ["Ga", 0.1667, 0.3333, 0.4925], ["Ga", 0.3333, 0.6667, 0.4925], ["Ga", 0.3333, 0.1667, 0.4925], ["Ga", 0.5, 0.5, 0.4925], ["Ga", 0.6667, 0.8333, 0.4925], ["Ga", 0.5, 0.0, 0.4925], ["Ga", 0.6667, 0.3333, 0.4925], ["Ga", 0.8333, 0.6667, 0.4925], ["Ga", 0.8333, 0.1667, 0.4925], ["N", 0.1667, 0.6667, 0.4787], ["N", 0.3333, 1.0, 0.4787], ["N", 0.1667, 0.1667, 0.4787], ["N", 0.3333, 0.5, 0.4787], ["N", 0.5, 0.8333, 0.4787], ["N", 0.5, 0.3333, 0.4787], ["N", 0.6667, 0.6667, 0.4787], ["N", 0.8333, 1.0, 0.4787], ["N", 0.6667, 0.1667, 0.4787], ["N", 0.8333, 0.5, 0.4787], ["N", 0.0, 0.8333, 0.4787], ["N", 1.0, 0.3333, 0.4787], ["Ga", 0.1667, 0.6667, 0.4366], ["Ga", 0.3333, 1.0, 0.4366], ["Ga", 0.1667, 0.1667, 0.4366], ["Ga", 0.3333, 0.5, 0.4366], ["Ga", 0.5, 0.8333, 0.4366], ["Ga", 0.5, 0.3333, 0.4366], ["Ga", 0.6667, 0.6667, 0.4366], ["Ga", 0.8333, 1.0, 0.4366], ["Ga", 0.6667, 0.1667, 0.4366], ["Ga", 0.8333, 0.5, 0.4366], ["Ga", 0.0, 0.8333, 0.4366], ["Ga", 1.0, 0.3333, 0.4366], ["N", 0.0, 0.5, 0.4228], ["N", 0.1667, 0.8333, 0.4228], ["N", 0.0, 0.0, 0.4228], ["N", 0.1667, 0.3333, 0.4228], ["N", 0.3333, 0.6667, 0.4228], ["N", 0.3333, 0.1667, 0.4228], ["N", 0.5, 0.5, 0.4228], ["N", 0.6667, 0.8333, 0.4228], ["N", 0.5, 0.0, 0.4228], ["N", 0.6667, 0.3333, 0.4228], ["N", 0.8333, 0.6667, 0.4228], ["N", 0.8333, 0.1667, 0.4228], ["Ga", 0.0, 0.5, 0.3806], ["Ga", 0.1667, 0.8333, 0.3806], ["Ga", 0.0, 0.0, 0.3806], ["Ga", 0.1667, 0.3333, 0.3806], ["Ga", 0.3333, 0.6667, 0.3806], ["Ga", 0.3333, 0.1667, 0.3806], ["Ga", 0.5, 0.5, 0.3806], ["Ga", 0.6667, 0.8333, 0.3806], ["Ga", 0.5, 0.0, 0.3806], ["Ga", 0.6667, 0.3333, 0.3806], ["Ga", 0.8333, 0.6667, 0.3806], ["Ga", 0.8333, 0.1667, 0.3806], ["N", 0.1667, 0.6667, 0.3668], ["N", 0.3333, 1.0, 0.3668], ["N", 0.1667, 0.1667, 0.3668], ["N", 0.3333, 0.5, 0.3668], ["N", 0.5, 0.8333, 0.3668], ["N", 0.5, 0.3333, 0.3668], ["N", 0.6667, 0.6667, 0.3668], ["N", 0.8333, 1.0, 0.3668], ["N", 0.6667, 0.1667, 0.3668], ["N", 0.8333, 0.5, 0.3668], ["N", 0.0, 0.8333, 0.3668], ["N", 1.0, 0.3333, 0.3668], ["H", 0.3333, 1.0, 0.3449], ["H", 0.1667, 0.1667, 0.3449], ["H", 0.3333, 0.5, 0.3449], ["H", 0.5, 0.8333, 0.3449], ["H", 0.6667, 0.6667, 0.3449], ["H", 0.6667, 0.1667, 0.3449], ["H", 0.8333, 0.5, 0.3449], ["H", 0.0, 0.8333, 0.3449], ["H", 1.0, 0.3333, 0.3449], ["Ga", 0.9971, 0.4936, 0.0003], ["Ga", 0.1673, 0.8337, 0.0002], ["Ga", 0.9977, 0.9941, 0.998], ["Ga", 0.1642, 0.3334, 0.9982], ["Ga", 0.3327, 0.6668, 0.9999], ["Ga", 0.3322, 0.1619, 0.9976], ["Ga", 0.4934, 0.4959, 0.9991], ["Ga", 0.6648, 0.827, 0.0018], ["Ga", 0.4974, 0.9992, 0.0036], ["Ga", 0.6651, 0.335, 0.9999], ["Ga", 0.8356, 0.6636, 0.0001], ["Ga", 0.8311, 0.1616, 0.002], ["N", 0.1635, 0.6639, 0.013], ["N", 0.3311, 1.0, 0.0147], ["N", 0.1662, 0.1654, 0.0111], ["N", 0.3297, 0.498, 0.0138], ["N", 0.4986, 0.8315, 0.015], ["N", 0.4957, 0.3297, 0.013], ["N", 0.6649, 0.6589, 0.0131], ["N", 0.8336, 0.9956, 0.0143], ["N", 0.6667, 0.1689, 0.0141], ["N", 0.8325, 0.4966, 0.0143], ["N", 0.9999, 0.8308, 0.0143], ["N", 0.9985, 0.3284, 0.0142], ["Ga", 0.1662, 0.6665, 0.0554], ["Ga", 0.3323, 0.0005, 0.0563], ["Ga", 0.1667, 0.1667, 0.0544], ["Ga", 0.3326, 0.4995, 0.0556], ["Ga", 0.4995, 0.8324, 0.0565], ["Ga", 0.499, 0.3326, 0.0553], ["Ga", 0.6664, 0.6648, 0.0556], ["Ga", 0.8342, 0.9994, 0.056], ["Ga", 0.6672, 0.1681, 0.0562], ["Ga", 0.8333, 0.4997, 0.056], ["Ga", 1.0, 0.8333, 0.0558], ["Ga", 0.0006, 0.3331, 0.056], ["N", 0.0, 0.5, 0.0697], ["N", 0.1667, 0.8333, 0.0697], ["N", 0.0, 0.0, 0.0697], ["N", 0.1667, 0.3333, 0.0697], ["N", 0.3333, 0.6667, 0.0697], ["N", 0.3333, 0.1667, 0.0697], ["N", 0.5, 0.5, 0.0697], ["N", 0.6667, 0.8333, 0.0697], ["N", 0.5, 0.0, 0.0697], ["N", 0.6667, 0.3333, 0.0697], ["N", 0.8333, 0.6667, 0.0697], ["N", 0.8333, 0.1667, 0.0697], ["Ga", 0.0, 0.5, 0.1119], ["Ga", 0.1667, 0.8333, 0.1119], ["Ga", 0.0, 0.0, 0.1119], ["Ga", 0.1667, 0.3333, 0.1119], ["Ga", 0.3333, 0.6667, 0.1119], ["Ga", 0.3333, 0.1667, 0.1119], ["Ga", 0.5, 0.5, 0.1119], ["Ga", 0.6667, 0.8333, 0.1119], ["Ga", 0.5, 0.0, 0.1119], ["Ga", 0.6667, 0.3333, 0.1119], ["Ga", 0.8333, 0.6667, 0.1119], ["Ga", 0.8333, 0.1667, 0.1119], ["N", 0.1667, 0.6667, 0.1257], ["N", 0.3333, 1.0, 0.1257], ["N", 0.1667, 0.1667, 0.1257], ["N", 0.3333, 0.5, 0.1257], ["N", 0.5, 0.8333, 0.1257], ["N", 0.5, 0.3333, 0.1257], ["N", 0.6667, 0.6667, 0.1257], ["N", 0.8333, 1.0, 0.1257], ["N", 0.6667, 0.1667, 0.1257], ["N", 0.8333, 0.5, 0.1257], ["N", 0.0, 0.8333, 0.1257], ["N", 1.0, 0.3333, 0.1257], ["Ga", 0.1667, 0.6667, 0.1678], ["Ga", 0.3333, 1.0, 0.1678], ["Ga", 0.1667, 0.1667, 0.1678], ["Ga", 0.3333, 0.5, 0.1678], ["Ga", 0.5, 0.8333, 0.1678], ["Ga", 0.5, 0.3333, 0.1678], ["Ga", 0.6667, 0.6667, 0.1678], ["Ga", 0.8333, 1.0, 0.1678], ["Ga", 0.6667, 0.1667, 0.1678], ["Ga", 0.8333, 0.5, 0.1678], ["Ga", 0.0, 0.8333, 0.1678], ["Ga", 1.0, 0.3333, 0.1678], ["N", 0.0, 0.5, 0.1816], ["N", 0.1667, 0.8333, 0.1816], ["N", 0.0, 0.0, 0.1816], ["N", 0.1667, 0.3333, 0.1816], ["N", 0.3333, 0.6667, 0.1816], ["N", 0.3333, 0.1667, 0.1816], ["N", 0.5, 0.5, 0.1816], ["N", 0.6667, 0.8333, 0.1816], ["N", 0.5, 0.0, 0.1816], ["N", 0.6667, 0.3333, 0.1816], ["N", 0.8333, 0.6667, 0.1816], ["N", 0.8333, 0.1667, 0.1816], ["Ga", 0.0, 0.5, 0.2238], ["Ga", 0.1667, 0.8333, 0.2238], ["Ga", 0.0, 0.0, 0.2238], ["Ga", 0.1667, 0.3333, 0.2238], ["Ga", 0.3333, 0.6667, 0.2238], ["Ga", 0.3333, 0.1667, 0.2238], ["Ga", 0.5, 0.5, 0.2238], ["Ga", 0.6667, 0.8333, 0.2238], ["Ga", 0.5, 0.0, 0.2238], ["Ga", 0.6667, 0.3333, 0.2238], ["Ga", 0.8333, 0.6667, 0.2238], ["Ga", 0.8333, 0.1667, 0.2238], ["N", 0.1667, 0.6667, 0.2376], ["N", 0.3333, 1.0, 0.2376], ["N", 0.1667, 0.1667, 0.2376], ["N", 0.3333, 0.5, 0.2376], ["N", 0.5, 0.8333, 0.2376], ["N", 0.5, 0.3333, 0.2376], ["N", 0.6667, 0.6667, 0.2376], ["N", 0.8333, 1.0, 0.2376], ["N", 0.6667, 0.1667, 0.2376], ["N", 0.8333, 0.5, 0.2376], ["N", 0.0, 0.8333, 0.2376], ["N", 1.0, 0.3333, 0.2376], ["H", 0.3333, 1.0, 0.2596], ["H", 0.1667, 0.1667, 0.2596], ["H", 0.3333, 0.5, 0.2596], ["H", 0.5, 0.8333, 0.2596], ["H", 0.6667, 0.6667, 0.2596], ["H", 0.6667, 0.1667, 0.2596], ["H", 0.8333, 0.5, 0.2596], ["H", 0.0, 0.8333, 0.2596], ["H", 1.0, 0.3333, 0.2596], ["Ga", 0.9615, 0.2952, 0.9414], ["Hf", 0.8129, 0.9025, 0.7828], ["O", 0.2795, 0.1089, 0.8132], ["O", 0.8591, 0.219, 0.8618], ["Ga", 0.8019, 0.5816, 0.8803], ["Hf", 0.1735, 0.9827, 0.6685], ["O", 0.5456, 0.4969, 0.7836], ["O", 0.1136, 0.288, 0.6947], ["O", 0.5004, 0.0033, 0.9638], ["Hf", 0.7136, 0.8559, 0.7146], ["O", 0.5969, 0.0391, 0.8578], ["Hf", 0.3145, 0.5171, 0.9352], ["O", 0.9962, 0.2078, 0.9102], ["O", 0.0808, 0.1622, 0.861], ["O", 0.0724, 0.4979, 0.8473], ["O", 0.2643, 0.4336, 0.86], ["O", 0.1976, 0.4847, 0.7472], ["O", 0.3337, 0.6605, 0.9608], ["Hf", 0.5949, 0.6243, 0.8202], ["O", 0.939, 0.6234, 0.7447], ["Ga", 0.8326, 0.9955, 0.6554], ["O", 0.6351, 0.4797, 0.9053], ["O", 0.9774, 0.6645, 0.8579], ["O", 0.1892, 0.8518, 0.9072], ["O", 0.6947, 0.4004, 0.7403], ["O", 0.7567, 0.021, 0.6885], ["O", 0.3135, 0.9287, 0.6889], ["O", 0.1847, 0.3685, 0.6436], ["O", 0.9972, 0.9965, 0.6456], ["Hf", 0.3617, 0.9877, 0.9327], ["O", 0.3016, 0.1683, 0.6445], ["O", 0.6915, 0.6302, 0.8594], ["O", 0.1362, 0.8168, 0.642], ["O", 0.4649, 0.4109, 0.8414], ["Ga", 0.5059, 0.6729, 0.6655], ["O", 0.9304, 0.6093, 0.9112], ["O", 0.4499, 0.4664, 0.9599], ["O", 0.4154, 0.1463, 0.7476], ["O", 0.2187, 0.2407, 0.7502], ["Hf", 0.6469, 0.9703, 0.9439], ["O", 0.5692, 0.1395, 0.7043], ["O", 0.8131, 0.3118, 0.9166], ["Ga", 0.6643, 0.533, 0.6718], ["O", 0.6715, 0.8359, 0.6419], ["O", 0.6529, 0.8234, 0.9628], ["Hf", 0.1269, 0.6728, 0.8852], ["O", 0.1455, 0.508, 0.9054], ["O", 0.3597, 0.371, 0.9089], ["O", 0.5046, 0.3741, 0.6923], ["O", 0.1375, 0.5954, 0.697], ["Hf", 0.0719, 0.4258, 0.6743], ["Ga", 0.5071, 0.7959, 0.7682], ["Ga", 0.9131, 0.5055, 0.8343], ["O", 0.3119, 0.7436, 0.8639], ["O", 0.5021, 0.1747, 0.9084], ["Ga", 0.416, 0.8684, 0.6677], ["O", 0.1459, 0.3533, 0.9583], ["O", 0.9626, 0.4491, 0.9613], ["O", 0.8243, 0.5469, 0.6885], ["O", 0.8133, 0.6455, 0.6422], ["Hf", 0.2651, 0.2536, 0.8364], ["O", 0.6058, 0.7996, 0.8002], ["O", 0.9375, 0.9789, 0.7186], ["Hf", 0.0096, 0.82, 0.9367], ["O", 0.2151, 0.3111, 0.8025], ["O", 0.685, 0.9255, 0.7517], ["Hf", 0.5394, 0.8451, 0.8784], ["O", 0.756, 0.916, 0.8563], ["O", 0.3701, 0.7088, 0.6444], ["O", 0.6554, 0.6845, 0.6888], ["O", 0.1937, 0.9212, 0.7453], ["O", 0.1893, 0.8613, 0.9606], ["O", 0.8493, 0.1677, 0.6427], ["Hf", 0.229, 0.0888, 0.7726], ["Ga", 0.7595, 0.0651, 0.8368], ["O", 0.9951, 0.9592, 0.9597], ["Hf", 0.6873, 0.2275, 0.8834], ["Ga", 0.8623, 0.4701, 0.7192], ["Hf", 0.31, 0.33, 0.6735], ["O", 0.3849, 0.8294, 0.7457], ["O", 0.7881, 0.7205, 0.8019], ["Ga", 0.3722, 0.977, 0.7283], ["O", 0.8179, 0.141, 0.9618], ["O", 0.4673, 0.6383, 0.7462], ["Ga", 0.9693, 0.6619, 0.6624], ["O", 0.7614, 0.4038, 0.8615], ["O", 0.7839, 0.7472, 0.746], ["Hf", 0.4937, 0.5181, 0.8801], ["O", 0.6805, 0.3144, 0.6461], ["O", 0.8703, 0.6551, 0.9611], ["O", 0.4922, 0.6746, 0.8511], ["O", 0.4736, 0.9095, 0.9135], ["Hf", 0.9917, 0.8224, 0.7339], ["O", 0.0181, 0.9598, 0.7719], ["O", 0.346, 0.5239, 0.6886], ["Hf", 0.7516, 0.5597, 0.7717], ["Hf", 0.3109, 0.6361, 0.7205], ["Hf", 0.7025, 0.1831, 0.6718], ["Ga", 0.835, 0.4792, 0.9413], ["Hf", 0.3233, 0.4539, 0.7718], ["O", 0.4945, 0.8002, 0.6946], ["Hf", 0.4913, 0.3341, 0.9339], ["O", 0.2249, 0.1377, 0.697], ["O", 0.5348, 0.019, 0.6454], ["O", 0.3441, 0.5935, 0.8021], ["Hf", 0.0656, 0.339, 0.8754], ["O", 0.0066, 0.5208, 0.6442], ["O", 0.3593, 0.1552, 0.9571], ["Ga", 0.0919, 0.1562, 0.7202], ["O", 0.4692, 0.6566, 0.9056], ["O", 0.6617, 0.371, 0.96], ["O", 0.0227, 0.8162, 0.691], ["O", 0.8799, 0.3381, 0.6958], ["Ga", 0.2923, 0.5955, 0.8397], ["O", 0.7238, 0.9746, 0.9055], ["O", 0.501, 0.5066, 0.6457], ["O", 0.8308, 0.4907, 0.8005], ["Ga", 0.5363, 0.2743, 0.7209], ["O", 0.9399, 0.8729, 0.9015], ["O", 0.8409, 0.0692, 0.8035], ["Hf", 0.9089, 0.0158, 0.8865]]}, "definitions": "The barrier for holes is the channel's valence edge less the insulator's, and that for electrons is the insulator's conduction edge less the channel's. By our own rule, the glass's valence edge passes over one filled level for every 20 anions, which in oxides usually puts it 0.2 to 0.7 eV under the highest, and with nitrogen can put it further. Its conduction edge passes over up to as many empty levels that are spread over fewer than ten atoms.", "notes_on_the_results": {"known_limit": "Against 12 measured cases on GaN and SiC, ten of this method's conduction edges were within about 0.8 eV, as often high as low. MgO's was about 3 eV too low, and that of an oxide of Al and Ti 1.5 eV too high. So a change in the barrier for electrons between insulators was no better than predicting none. "}, "run_times": ["r²SCAN and HSE06 on the channel's crystal (4 atoms): 11 s on 16 vCPUs (Intel Xeon).", "melt, quench and vibrations of the glass with PET-MAD, 6 runs (112 atoms): 1,640 to 2,486 s each on 4 vCPUs (AMD EPYC).", "r²SCAN relaxation of the glass in the DFT code, 6 runs (112 atoms): 163 to 326 s each on 16 vCPUs (AMD EPYC, Intel Xeon).", "levels of the glass in the DFT code, once with HSE06 and twice with dielectric-dependent PBE0, 6 runs (112 atoms): 487 to 642 s each on 16 vCPUs (AMD EPYC).", "melt and quench of the insulator on the channel with PET-MAD, 10 runs (289 atoms): 769 to 1,496 s each on 16 vCPUs (AMD EPYC, Intel Xeon).", "r²SCAN relaxation of the stack in the DFT code, 10 runs (379 atoms): 390 to 1,091 s each on 16 vCPUs (AMD EPYC)."]}